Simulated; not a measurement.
{"formula": "Mo5Ge3", "space_group": "I4/mcm", "property": "lattice thermal conductivity", "of": {"temperature_K": 600}, "method": {"name": "the phonons' Boltzmann equation with three-phonon, four-phonon and isotope scattering but none by electrons, and wave-like tunnelling between branches, on forces from r²SCAN", "program": "The DFT code, phono3py 4.13 and FourPhonon 1.3, with our own scripts for the force constants", "known_error": "In our test on six metals, against the lattice's part in published calculations that have the electrons' scattering, three came within 15% and three were about 2 to 4 times too high, and four carbides and nitrides that we checked for their high values were 4 to 9 times too high."}, "notes": ["The conductivity is a mean over directions, for the perfect lattice as it is at 0 K, whether or not that survives to this temperature.", "The force constants were fitted to the forces in 68 randomly displaced supercells, without the long-range forces of Born charges, which need a gap.", "In r²SCAN the crystal has no gap, or one of under 0.1 eV. Heat that electrons carry, which is most of a good metal's, is left out, and so is their scattering of phonons. In our test, InAs, InSb and black phosphorus, whose calculated gaps are under 0.1 eV, came within 13% of their measured conductivities. Cu, TiC and θ-TaN came within 15% of the lattice's part in published calculations that have that scattering, but W was 4 times as high. Al was about 2 to 3.5 times as high as published even without it. TiN, HfN, TaC and NbC, which were checked for their high values, were 4 to 9 times as high as published lattice parts.", "The strongest bonds set the cubic forces' share, which says little of a loosely held atom.", "The carriers' medians are weighted by the heat that each mode carries, and that of the free path needn't be the product of the other two. These medians follow whichever modes still carry the heat, so more scattering can raise them.", "Branches are counted from the lowest at each wavevector.", "The phonons' mesh has 450 wavevectors, and a listed mode's share of the heat is that of all its equivalent wavevectors together. The modes nearest Γ also stand for the longer waves that the mesh misses, so their shares, and those of the lowest frequencies, depend on the mesh.", "Tunnelling between branches is in the conductivity, and is left out of the shares of the heat and of the medians. Tunnelling isn't calculated again for any figure in grains, with one isotope or without four-phonon scattering.", "The grains' walls are taken to scatter every phonon.", "The heat capacity and the diffusivity too are the vibrations' alone.", "The supercells' electrons are smeared by 0.2 eV, which weakens any anomaly that comes from the Fermi surface.", "Wavevectors q are in the reciprocal axes of the conventional cell."], "structure": {"cell": {"a": 9.847, "c": 4.958}, "sites": [["Mo", "4b", 0, 0.5, 0.25], ["Mo", "16k", 0.0775, 0.23, 0], ["Ge", "4a", 0, 0, 0.25], ["Ge", "8h", 0.1678, 0.6678, 0]], "relaxed_in": "r²SCAN", "starting_structure": "a calculated one from the Materials Project"}, "values": {"conductivity_W_per_m_K": 4.2, "conductivity_by_axis_W_per_m_K": {"a": 3.8, "b": 3.8, "c": 5.0}, "isotopically_pure_conductivity_W_per_m_K": 4.3, "conductivity_in_100_nm_grains_W_per_m_K": 3.4, "lattice_thermal_diffusivity_mm2_per_s": 1.5, "isochoric_heat_capacity_MJ_per_m3_K": 2.71, "heat_carriers": {"median_free_path_nm": 12, "median_speed_km_per_s": 2.9, "median_lifetime_ps": 4.0, "percent_of_heat_capacity_that_carries_half_the_heat": 1.6}, "frequency_below_which_heat_is_carried_cm-1": {"50%": 85, "90%": 203}, "percent_of_heat_by_frequency_cm-1": {"0 to 25": 6, "25 to 50": 18, "50 to 75": 22, "75 to 100": 14, "100 to 125": 10, "125 to 150": 7, "150 to 175": 7, "175 to 200": 6, "200 to 225": 5, "225 to 250": 2, "over 250": 3}, "percent_of_heat_by_branch": {"1": 17, "2": 17, "3": 23, "4": 2, "5": 3, "6": 1, "7 to 48": 35}, "modes_that_carry_the_most_heat": [{"branch": 3, "at": "q = (1/5, 0, 0)", "equivalent_wavevectors": 4, "frequency_cm-1": 42, "speed_km_per_s": 6.1, "lifetime_ps": 19, "percent_of_heat": 5.2}, {"branch": 3, "at": "q = (1/5, 0, 1/9)", "equivalent_wavevectors": 8, "frequency_cm-1": 60, "speed_km_per_s": 5.7, "lifetime_ps": 11, "percent_of_heat": 4.7}, {"branch": 3, "at": "q = (1/5, 1/5, 1/9)", "equivalent_wavevectors": 8, "frequency_cm-1": 73, "speed_km_per_s": 5.6, "lifetime_ps": 7.0, "percent_of_heat": 2.6}, {"branch": 3, "at": "q = (0, 0, 1/9)", "equivalent_wavevectors": 2, "frequency_cm-1": 46, "speed_km_per_s": 5.9, "lifetime_ps": 16, "percent_of_heat": 2.3}, {"branch": 2, "at": "q = (1/5, 0, 0)", "equivalent_wavevectors": 4, "frequency_cm-1": 23, "speed_km_per_s": 3.4, "lifetime_ps": 27, "percent_of_heat": 2.3}, {"branch": 3, "at": "q = (1/5, 1/5, 0)", "equivalent_wavevectors": 4, "frequency_cm-1": 61, "speed_km_per_s": 6.1, "lifetime_ps": 9.7, "percent_of_heat": 2.2}, {"branch": 5, "at": "q = (2/5, 1/5, 1/9)", "equivalent_wavevectors": 16, "frequency_cm-1": 100, "speed_km_per_s": 4.5, "lifetime_ps": 4.7, "percent_of_heat": 1.9}, {"branch": 1, "at": "q = (1/5, 0, 0)", "equivalent_wavevectors": 4, "frequency_cm-1": 21, "speed_km_per_s": 3.1, "lifetime_ps": 27, "percent_of_heat": 1.8}], "heat_capacity_weighted_anharmonic_linewidth_percent_of_frequency": 1.6, "cubic_forces_at_classical_thermal_displacements_percent_of_harmonic": 19, "four_phonon_percent_of_heat_carrying_phonons_scattering": 10, "tunnelling_percent_of_conductivity": 11}, "ground_state": {"method": "r²SCAN", "program": "dft", "energy_above_hull_meV_per_atom": 47, "magnetic_order": "none"}, "notes_on_the_results": {"notes": ["The conductivity would be 11% higher without four-phonon scattering, and unchanged in the relaxation-time approximation.", "Our own correction for the longest sound waves, which phono3py's mesh samples poorly, gives 10% of the conductivity.", "A separate calculation of its harmonic spectrum, by frozen waves, found no imaginary mode at its own wavevectors."]}, "run_times": {"this_property": ["Drawing of randomly displaced supercells: 1 s on 4 vCPUs (AMD EPYC).", "r²SCAN single point, 72 runs: from 25 s (48 atoms, 30 k-points) to 3.4 min (80 atoms, 4×4×4 k-mesh) on 16 vCPUs, summing to 79 min.", "phono3py and FourPhonon, phonon Boltzmann transport with three-phonon scattering and randomly sampled four-phonon processes, after a fit of force constants to given forces (16 atoms, 450 three-phonon q-points): 2.7 min on 16 vCPUs (AMD EPYC).", "Together these used 22 vCPU-hours."]}}